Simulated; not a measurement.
{"formula": "Sc6VTe2", "space_group": "P-62m", "property": "magnetic moments under pressure", "method": {"name": "r²SCAN, from cells of slightly less and more volume with the shape and atoms relaxed, at 0 K", "program": "dft", "known_error": "In our tests of r²SCAN on three strongly magnetic metals, the net moment's fall with pressure was within 12% of the measured one in two of them, but three times too small in YFe₂, and in 29 crystals whose d ln m/d ln V was 1 or more, another meta-GGA found no magnetic order in half, and typically differed by a factor of two in the rest."}, "notes": ["The values leave out spin–orbit coupling.", "The remaining notes are on the crystal's structure and ground state.", "r²SCAN can give a metal moments that are too large, or that the real one lacks, and can choose the wrong order."], "values": {"log_moment_slope_with_log_volume": 1.87, "hydrostatic_bulk_modulus_GPa": 63.2}, "structure": {"cell": {"a": 7.693, "c": 4.025}, "sites": [["Sc", "3f", 0.3928, 0, 0], ["Sc", "3g", 0.7638, 0, 0.5], ["V", "1a", 0, 0, 0], ["Te", "2d", "1/3", "2/3", 0.5]], "relaxed_in": "r²SCAN", "starting_structure": "a guess, made by putting other elements into another crystal's structure, and relaxing or resizing it with learned potentials"}, "ground_state": {"method": "r²SCAN", "program": "dft", "energy_above_hull_meV_per_atom": 1, "magnetic_order": "antiferromagnetic"}, "notes_on_the_results": {"notes": ["With 2% less and more volume (steps of 0.02 in ln V), and the shape and atoms relaxed, in the same magnetic order, the pressure changes by +1.32 and −1.21 GPa, which is a bulk modulus of 63.2 GPa. Each 1% of volume changes a by 0.27% and c by 0.46%.", "The integral of the spin density's size, which is 0.48 μB per atom, changes by −3.71% when squeezed and by +3.76% when stretched, so d ln m/d ln V is 1.87."]}, "run_times": {"this_property": ["r²SCAN relaxation in a fixed cell, 5 runs (18 atoms, 294 k-points, spin-polarised): from 70 s (1 step) to 3.0 min (4 steps) on 16 vCPUs, summing to 9.4 min."]}}